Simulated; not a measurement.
{"formula": "TaRu3", "space_group": "P-6m2", "property": "relaxed structure and formation energy", "method": {"name": "r²SCAN", "program": "dft", "known_error": "On alloys and other crystals with few anions or none in our tests, it missed measured formation enthalpies by 0.05 eV per atom and volumes by 1.5% on average. Its competing phases and elements may have used one too. Put on one zero, their energies agreed within 0.13 meV per atom in nine of ten, but about one magnetic run in fifty ended in another state."}, "notes": ["A learned potential took the relaxation's first steps, and DFT finished it. No distortion of lower symmetry was looked for, except any that an order of spins or orbitals brings, so the crystal may be unstable against one.", "The values with spin–orbit coupling rest on a further run, with no atom moved. All the others leave it out.", "The hull is built from a list of measured and predicted phases of these elements, in the same method. Most of those were relaxed by a learned potential and then loosely by DFT, which in a few left the potential's cell as it was.", "In our tests the cohesive energies of 22 transition metals missed by 0.4 eV per atom on average, and a compound carries its elements' errors in proportion.", "The states at the Fermi level are averaged over about 0.1 eV.", "A label such as Ru1 counts that element's sites, in the structure's order.", "The formation energy is relative to bcc Ta and hcp Ru.", "The relaxed crystal is itself among the listed phases, one from the Materials Project."], "structure": {"cell": {"a": 2.754, "c": 8.909}, "sites": [["Ta", "1a", 0, 0, 0], ["Ru", "1b", 0, 0, 0.5], ["Ru", "2h", "1/3", "2/3", 0.2661]], "relaxed_in": "r²SCAN", "before_relaxation": {"source": "an ordered model of a disordered alloy, made by putting other elements into a structure from the Materials Project or the Crystallography Open Database and relaxing it with the learned potential PET-OMat", "space_group": "P-6m2", "cell": {"a": 2.771, "c": 8.95}, "sites": [["Ta", "1a", 0, 0, 0], ["Ru", "1b", 0, 0, 0.5], ["Ru", "2h", "1/3", "2/3", 0.2652]]}}, "values": {"formation_energy_eV_per_atom": 0.044, "energy_above_hull_meV_per_atom": 311, "cohesive_energy_eV_per_atom": 6.67, "band_gap_eV": 0.0, "states_at_fermi_level_per_eV_per_atom": 0.95, "unenhanced_sommerfeld_coefficient_mJ_per_K2_per_mol_of_atoms": 2.24, "density_g_per_cm3": 13.73, "volume_Å3_per_atom": 14.63, "magnetic_order": "none", "formation_energy_with_spin_orbit_eV_per_atom": 0.038, "band_gap_with_spin_orbit_eV": 0.0, "states_at_fermi_level_with_spin_orbit_per_eV_per_atom": 0.92, "dimensions_of_bonding": 3, "is_polar": false, "nearest_neighbours_Å": {"Ru–Ru": 2.62, "Ta–Ta": 2.75}, "neighbours": {"Ta": "6 Ta at 2.75 Å and 6 Ru at 2.85 Å [anticuboctahedron]", "Ru1": "12 Ru (6 at 2.62 and 6 at 2.75 Å) [anticuboctahedron]", "Ru2": "9 Ru (3 at 2.62 and 6 at 2.75 Å) and 3 Ta at 2.85 Å [anticuboctahedron]"}, "lowest_mixture_of_other_formulas": [{"formula": "Ta3Ru5", "space_group": "Pbam", "share_of_atoms": 0.667, "formation_energy_eV_per_atom": -0.401, "structure_is_by_analogy": true}, {"formula": "Ru", "share_of_atoms": 0.333}], "energy_above_that_mixture_meV_per_atom": 311}, "notes_on_the_results": {"notes": ["Another structure of this formula, one from the Materials Project in space group Pm-3m, lies 246 meV per atom below the crystal. That structure has a formation energy of −0.202 eV per atom and 14.5 Å³ per atom, and is listed with 4 atoms in its primitive cell. On its own mesh of k-points, that structure's gap is zero in r²SCAN.", "No lower state came from starting with parallel or opposed spins."]}, "run_times": {"relaxation_and_ground_state": ["The learned potential PET-MAD, first guess at the structure, which DFT may not use (4 atoms): 10 s on 4 vCPUs (AMD EPYC).", "r²SCAN single point, 11 runs: from 5 s (4 atoms, 192 k-points, spin-polarised) to 34 s (8 atoms, 392 k-points, spin-polarised, light settings) on 4 vCPUs (AMD EPYC), summing to 2.6 min.", "r²SCAN relaxation (4 atoms, 845 k-points, 7 steps): 9 s on 4 vCPUs (AMD EPYC).", "r²SCAN relaxation (4 atoms, 4,608 k-points, 5 steps): 15 s on 16 vCPUs (AMD EPYC).", "r²SCAN single point with band energies (4 atoms, 980 k-points, bands at 305 k-points): 13 s on 4 vCPUs (AMD EPYC).", "r²SCAN single point with density of states (4 atoms, 3,087 k-points): 14 s on 4 vCPUs (AMD EPYC).", "r²SCAN+SOC single point with density of states (4 atoms, 3,087 k-points): 13 s on 16 vCPUs (AMD EPYC).", "Together these used 21 vCPU-minutes."]}}